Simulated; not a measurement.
{"formula": "Ba2CaSeO6", "space_group": "Fm-3m", "property": "large polarons", "method": {"name": "r²SCAN, by Fröhlich's model and Feynman's solution of it, from the band masses, the Born charges and the vibrations at Γ", "program": "dft", "known_error": "In our tests on six simple semiconductors and halides, the electrons' coupling lay within 20% of the value that follows from measurements in five (listed by Devreese, arXiv:cond-mat/0004497) and was half of it in CuCl (whose measured phonon we took from memory), and holes, edges of d or f bands and compounds of Pb, Bi or Po weren't tested."}, "notes": ["Spin–orbit coupling is left out. Where an edge is made of the levels of Se, other than s levels, it can change that carrier's mass severalfold, and the other values change with the mass.", "Masses are in electron masses, at the polar phonons' energy from each band edge, and α is the Fröhlich coupling. The model leaves out short-range forces, which can trap a carrier whatever its α.", "The remaining notes are on the crystal's structure and ground state.", "The gap in r²SCAN is typically 20 to 30% too narrow, by our tests."], "caution": "Some of these results are doubtful; see the notes after them.", "structure": {"cell": {"a": 8.203}, "sites": [["Ba", "8c", 0.25, 0.25, 0.25], ["Ca", "4a", 0, 0, 0], ["Se", "4b", 0.5, 0.5, 0.5], ["O", "24e", 0.2785, 0, 0]], "relaxed_in": "r²SCAN", "starting_structure": "a calculated one from the Materials Project"}, "values": {"electron_frohlich_coupling": 2.21, "electron_polaron_binding_meV": 136, "electron_polaron_mass_m_e": 0.84, "hole_frohlich_coupling": 4.67, "hole_polaron_binding_meV": 299, "hole_polaron_mass_m_e": 9.2, "mean_longitudinal_polar_phonon_meV": 60}, "ground_state": {"method": "r²SCAN", "program": "dft", "energy_above_hull_meV_per_atom": 0, "magnetic_order": "none"}, "notes_on_the_results": {"notes": ["ε∞ is 3.87 and ε₀ is 15.0, and 1/ε∞ − 1/ε₀, as a mean over directions, is 0.192. The longitudinal polar modes that screen most lie between 21 and 84 meV. One mean stands for them only roughly.", "Electrons, at Γ: the conductivity mass is 0.55, and α uses ⟨√m⟩² = 0.55. Summed over the polar modes, α is 2.21, and with a mean phonon of 60 meV the length √(ħ/2mω) is 10.8 Å. The polaron is bound by 136 meV, and its mass is 0.84.", "Holes, at Γ: the conductivity mass is 2.4, and α uses ⟨√m⟩² = 2.5, over 3 bands. Summed over the polar modes, α is 4.67, and with a mean phonon of 60 meV the length √(ħ/2mω) is 5.1 Å. The polaron is bound by 299 meV, and its mass is 9.2. The bands' mixing, which is left out, would make the polaron heavier. By direction and band, the masses run from about 1.2 to 17 or more, so one mass stands for them only roughly. So heavy a carrier, with so short a length, may really be a small polaron, which this model doesn't describe."]}, "run_times": {"this_property": ["r²SCAN DFPT Γ-point phonons, permittivity and Born charges with their ground state (10 atoms, 4×4×4 k-mesh, further k-points of its own for the field's response): 34 s on 4 vCPUs (AMD EPYC).", "r²SCAN single point with band energies (10 atoms, 4×4×4 k-mesh, bands at 49 k-points): 8 s on 4 vCPUs (AMD EPYC).", "Together these used 2.8 vCPU-minutes."]}}